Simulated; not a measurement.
{"formula": "Ba2Au4ZnGe3", "space_group": "P-4m2", "property": "orbital make-up of the electronic states", "method": {"name": "r²SCAN, with Löwdin's projections of the states", "program": "our DFT code", "known_error": "In our tests on 61 crystals, our DFT code and VASP agreed within 0.05 eV on a centre and 1 point on a share nine times in ten, but another choice of orbitals often changes a share by 10 to 60% of itself, and typically moves a centre by 0.1 eV, or by 0.3 for an early metal's d and 0.7 for a metal's p."}, "notes": ["Our DFT code projects the states on free atoms' orbitals, made orthogonal by Löwdin's method, and our own script averages over energy, so counts and shares are approximate.", "A shell's centre is the mean energy of the middle 80% of its filled states, over all its element's atoms, and its marks are the means around their 10% and 90% points. Its count includes its share of the bonds, so a formally empty shell has one too.", "In our tests against measurement (in arXiv:1505.05245 and arXiv:2007.11150), r²SCAN put the d states of Zn and Cd 1.6 to 3.2 eV too high.", "Energies are from the Fermi level, and states are counted down to −12 eV, or −17 for Ba 5p, Zn 3d, Ge 4s and Ge 4p. A shell may have gaps between its marks, so its centre is a mean and needn't be a level. Weight in a distant band can pull a mark far out, and the centre too.", "Densities of states are of both spins, and are converged to about 5%, except beside narrow peaks and in dips. Those at the Fermi level are averaged over about 0.1 eV, so beside a steep edge they take in its tail.", "The rest of the states lies in shells that aren't named, such as most elements' outer s, or in no orbital, as between the atoms. Most metals' empty p shells aren't projected on, so their neighbours' counts and shares take in part of that weight.", "The empty d shell of Ba is projected on for the shares, and not for the counts.", "The d shell of Ba is wide enough to take in part of the neighbours' states, so its weight at the Fermi level can be too high.", "These states are calculated without spin–orbit coupling, which would split Au 5d and Ba 5p."], "values": {"filled_shells": {"Ba 5p": {"electrons_per_atom": 6.0, "centre_eV": -13.5, "lower_mark_eV": -13.7, "upper_mark_eV": -12.6}, "Au 5d": {"electrons_per_atom": 9.7, "centre_eV": -4.91, "lower_mark_eV": -6.0, "upper_mark_eV": -3.5}, "Zn 3d": {"electrons_per_atom": 10.0, "centre_eV": -7.71, "lower_mark_eV": -7.8, "upper_mark_eV": -7.1}, "Ge 4s": {"electrons_per_atom": 1.7, "centre_eV": -8.41, "lower_mark_eV": -10.0, "upper_mark_eV": -2.5}, "Ge 4p": {"electrons_per_atom": 3.4, "centre_eV": -2.94, "lower_mark_eV": -6.3, "upper_mark_eV": -0.4}}, "states_at_the_fermi_level_per_eV_per_atom": 0.39, "mean_states_per_eV_per_atom_in_ranges_from_the_fermi_level": {"−1.5 to 0 eV": 0.44, "−0.3 to 0 eV": 0.43, "0 to 0.3 eV": 0.41, "0 to 1.5 eV": 0.36}, "shares_at_the_fermi_level_percent": {"Ge 4p": 43, "Ba 5d": 25, "Au 5d": 12, "Ge 4s": 4, "the rest": 17}, "states_at_the_fermi_level_per_eV_per_atom_of_its_element": {"Ba 5d": 0.48, "Au 5d": 0.12, "Zn 3d": 0.005, "Ge 4s": 0.048, "Ge 4p": 0.56}}, "structure": {"cell": {"a": 4.635, "c": 10.523}, "sites": [["Ba", "2g", 0, 0.5, 0.2496], ["Au", "1a", 0, 0, 0], ["Au", "1b", 0.5, 0.5, 0], ["Au", "2g", 0, 0.5, 0.6196], ["Zn", "1c", 0.5, 0.5, 0.5], ["Ge", "1d", 0, 0, 0.5], ["Ge", "2g", 0, 0.5, 0.873]], "relaxed_in": "r²SCAN", "starting_structure": "a calculated one from the Alexandria database"}, "ground_state": {"method": "r²SCAN", "program": "our DFT code", "energy_above_hull_meV_per_atom": 13, "magnetic_order": "none"}, "notes_on_the_results": {"notes": ["Within 1.5 eV of the Fermi level the density of states, per eV and atom and averaged over about 0.1 eV, is highest (0.58) at −0.85 eV. It stays above half of that from −2.68 to +1.23 eV, which reaches beyond those 1.5 eV. Within 1.5 eV of the Fermi level it is lowest (0.20) at +1.35 eV."]}, "run_times": {"this_property": ["Our DFT code, r²SCAN single point with density of states, 2 runs (10 atoms, 256 k-points, 1,372-point k-mesh for the density of states): 39 to 56 s each on 16 vCPUs (AMD EPYC).", "Of these, the runs added for the analysis of the shells (methods run: r²SCAN) used 10 vCPU-minutes.", "Of these, the runs added for the analysis of the Fermi level (methods run: r²SCAN) used 15 vCPU-minutes.", "A calculation may also rest on runs that weren't added for it."]}}